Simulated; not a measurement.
{"series": "Adatoms on Cu(111) with W in a quarter of its top layer", "what_changes": "the adatom", "about": "These values are gathered from the members' own records, and the series may have further members that aren't given here. A pair of members is compared in the methods that have both. The methods disagree on it if two put it in opposite orders, each by more than any stated margin, and it's otherwise too close to tell if one is within that margin. Signs are counted likewise. A percentage is null where the mean size is within the margin. Agreement between methods doesn't show that they're right.", "quantities": [{"quantity": "adsorption energy, in eV", "methods_and_checks": ["Plane-wave PAW in the DFT code. Sites and paths were searched on a learned potential that was corrected to each member's first method, and were converged in every semilocal one, while any hybrid's values are single points. An adsorption energy is from the clean slab and the free atom, and is negative where the atom binds. Against 26 measured adsorption energies of metal atoms, nearly all on metals, r²SCAN+rVV10's median error is 26% (0.53 eV; always guessing the measured median gives 15%), and it binds too strongly in 21. That misses our mark of 10%."], "members": [{"member": "Co", "note": "Its own record lists a doubt, and the adatom is only metastable on the surface. A rearranged structure has an adsorption energy of -5.28 eV in PBEsol.", "PBEsol": -4.523, "r²SCAN+rVV10": -3.693, "RPBE": -3.335}, {"member": "Cu", "PBEsol": -3.261, "r²SCAN+rVV10": -3.379, "RPBE": -2.53}, {"member": "Mo", "note": "Its own record lists a doubt, and the adatom is only metastable on the surface. A rearranged structure has an adsorption energy of -6.40 eV in PBEsol.", "PBEsol": -5.059, "r²SCAN+rVV10": -3.915, "RPBE": -3.994}, {"member": "Ru", "note": "Its own record lists a doubt, and the adatom is only metastable on the surface. A rearranged structure has an adsorption energy of -7.39 eV in PBEsol.", "PBEsol": -6.339, "r²SCAN+rVV10": -5.293, "RPBE": -5.034}, {"member": "W", "note": "Its own record lists a doubt, and the adatom is only metastable on the surface. A rearranged structure has an adsorption energy of -8.45 eV in PBEsol.", "PBEsol": -6.317, "r²SCAN+rVV10": -5.35, "RPBE": -5.121}], "agreement": {"margin": 0.02, "all methods": {"on_each_member's_sign": {"agree": 5, "disagree": 0}, "on_each_pair's_order": {"agree": 9, "disagree": 1}}, "r²SCAN+rVV10 against PBEsol": {"on_each_member's_sign": {"agree": 5, "disagree": 0}, "on_each_pair's_order": {"agree": 9, "disagree": 1}, "mean_difference": 0.774, "mean_absolute_difference_as_percent_of_the_mean_size": 16.1, "mean_absolute_difference_in_changes_between_members_as_percent_of_their_mean_size": 34.5}, "RPBE against PBEsol": {"on_each_member's_sign": {"agree": 5, "disagree": 0}, "on_each_pair's_order": {"agree": 9, "disagree": 1}, "mean_difference": 1.1, "mean_absolute_difference_as_percent_of_the_mean_size": 21.5, "mean_absolute_difference_in_changes_between_members_as_percent_of_their_mean_size": 16.1}}}]}